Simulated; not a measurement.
{"formula": "Tl2VF6", "space_group": "C2/m", "property": "effective masses", "method": {"name": "r²SCAN+U without spin–orbit coupling or phonons, as the bare bands' conductivity masses, averaged over each edge's carriers at 300 K", "program": "The DFT code and BoltzTraP2 26.3.1"}, "notes": ["A carrier's mass is the harmonic mean over directions.", "The distance to the next band is the least at one k-point, among the states within 0.1 eV of the edge.", "A density-of-states mass is that of one band with both spins which would hold as many carriers.", "The moments are held in their order, which a real crystal may have lost at 300 K. Another order, even of nearly the same energy, can halve or double a heavy mass.", "These masses can depend strongly on the U, and with the same U two codes differed by a quarter in one of our tests. Real carriers in such a crystal may hop as small polarons, which are left out.", "Coordinates of k are in the reciprocal axes of the conventional cell.", "The remaining notes are on the crystal's structure and ground state.", "In our tests on five chlorides and bromides, the gap in r²SCAN with a U was up to 1.5 eV too narrow. We have tested no fluoride, whose gap may be several eV too narrow.", "r²SCAN+U can choose the wrong magnetic order, or give one to a crystal that really has none.", "A U can give moments to a compound with one d electron that really has none, as it does the metal SrVO₃, and VO₂, whose ions really pair."], "caution": "Some of these results are doubtful; see the notes after them.", "values": {"electron_mass_mₑ": 11, "electron_masses_by_direction_mₑ": {"along b": 6.7, "at 17° from the normal to the bc plane": 12, "at 17° from c": 25}, "electron_density_of_states_mass_mₑ": 7.0, "effective_density_of_conduction_states_at_300_K_per_cm3": 4.6e+20, "conduction_bottom_at": "zone-boundary point k = (0, 0, 0.5)", "distance_to_the_next_conduction_band_of_its_spin_eV": 0.0, "distance_to_the_conduction_bottom_of_the_other_spin_eV": 0.78, "hole_mass_mₑ": 7.8, "hole_masses_by_direction_mₑ": {"at 4° from [10−1]": 4.3, "at 22° from c": 13, "along b": 14}, "hole_density_of_states_mass_mₑ": 6.8, "effective_density_of_valence_states_at_300_K_per_cm3": 4.4e+20, "valence_top_at": "zone-boundary point k = (1, 0, 0.5)", "distance_to_the_next_valence_band_of_its_spin_eV": 1.36, "distance_to_the_valence_top_of_the_other_spin_eV": 1.41}, "structure": {"cell": {"a": 10.049, "b": 5.974, "c": 4.767, "beta": 90}, "sites": [["Tl", "4i", 0.3379, 0, 0.6977], ["V", "2a", 0, 0, 0], ["F", "4i", 0.1429, 0, 0.2314], ["F", "8j", 0.084, 0.2261, 0.7923]], "relaxed_in": "r²SCAN+U (U = 1 eV on V)", "starting_structure": "a calculated one from the Open Quantum Materials Database"}, "ground_state": {"method": "r²SCAN+U", "program": "dft", "energy_above_hull_meV_per_atom": 0, "magnetic_order": "ferromagnetic", "kind_of_order_is_decided_in_this_method": false}, "notes_on_the_results": {"notes": ["The gap of these bands, 1.31 eV, is well under HSE06's, 3.05, but HSE06 can overstate the gaps of such compounds, so either may be the nearer.", "The remaining notes are on the crystal's structure and ground state.", "The magnetic order is undecided, since the lowest states are too close to rank with confidence.", "The gap depends on the order: in r²SCAN+U and on the same k-points, another state, with opposed spins and no net moment, has a gap that is 0.10 eV wider."], "on_the_method": {"known_error": "We have no test on magnets or on bands as narrow as its electrons' and holes', whose masses depend strongly on the functional and the U, and whose real carriers often hop as small polarons."}}, "run_times": {"this_property": ["r²SCAN+U single point with band energies, 5 runs (9 atoms, 256 k-points, spin-polarised): from 14 s (bands at 1 k-point) to 26 s (bands at 320 k-points) on 16 vCPUs (Intel Xeon), summing to 99 s.", "BoltzTraP2, band interpolation and Boltzmann transport (9 atoms, 3 bands, 366 irreducible k-points): 4 s on 4 vCPUs (AMD EPYC).", "Together these used 27 vCPU-minutes."]}}